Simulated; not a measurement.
{"formula": "Sr2NiIr3Ge4", "space_group": "P-4m2", "property": "orbital make-up of the electronic states", "method": {"name": "r²SCAN, with Löwdin's projections of the states", "program": "our DFT code", "known_error": "In our tests on 61 crystals, our DFT code and VASP agreed within 0.05 eV on a centre and 1 point on a share nine times in ten, but another choice of orbitals often changes a share by 10 to 60% of itself, and typically moves a centre by 0.1 eV, or by 0.3 for an early metal's d and 0.7 for a metal's p."}, "notes": ["Our DFT code projects the states on free atoms' orbitals, made orthogonal by Löwdin's method, and our own script averages over energy, so counts and shares are approximate.", "A shell's centre is the mean energy of the middle 80% of its filled states, over all its element's atoms, and its marks are the means around their 10% and 90% points. Its count includes its share of the bonds, so a formally empty shell has one too.", "Energies are from the Fermi level, and states are counted down to −12 eV, or −17 for Ge 4s and Ge 4p. A shell may have gaps between its marks, so its centre is a mean and needn't be a level. Weight in a distant band can pull a mark far out, and the centre too.", "Densities of states are of both spins, and are converged to about 5%, except beside narrow peaks and in dips. Those at the Fermi level are averaged over about 0.1 eV, so beside a steep edge they take in its tail.", "The rest of the states lies in shells that aren't named, such as most elements' outer s, or in no orbital, as between the atoms. Most metals' empty p shells aren't projected on, so their neighbours' counts and shares take in part of that weight.", "The empty d shell of Sr is projected on for the shares, and not for the counts.", "The d shell of Sr is wide enough to take in part of the neighbours' states, so its weight at the Fermi level can be too high.", "These states are calculated without spin–orbit coupling, which would split Ir 5d."], "caution": "The crystal's structure or ground state is in some doubt; see the notes after the results.", "values": {"filled_shells": {"Ni 3d": {"electrons_per_atom": 8.9, "centre_eV": -2.06, "lower_mark_eV": -3.4, "upper_mark_eV": -1.2}, "Ir 5d": {"electrons_per_atom": 8.2, "centre_eV": -2.95, "lower_mark_eV": -5.1, "upper_mark_eV": -1.2}, "Ge 4s": {"electrons_per_atom": 1.5, "centre_eV": -9.27, "lower_mark_eV": -10.9, "upper_mark_eV": -4.0}, "Ge 4p": {"electrons_per_atom": 2.9, "centre_eV": -3.77, "lower_mark_eV": -6.2, "upper_mark_eV": -0.8}}, "states_at_the_fermi_level_per_eV_per_atom": 0.56, "mean_states_per_eV_per_atom_in_ranges_from_the_fermi_level": {"−1.5 to 0 eV": 0.5, "−0.3 to 0 eV": 0.51, "0 to 0.3 eV": 0.6, "0 to 1.5 eV": 0.48}, "shares_at_the_fermi_level_percent": {"Ir 5d": 32, "Ge 4p": 30, "Sr 4d": 15, "Ni 3d": 13, "Ge 4s": 3, "the rest": 7}, "states_at_the_fermi_level_per_eV_per_atom_of_its_element": {"Sr 4d": 0.42, "Ni 3d": 0.72, "Ir 5d": 0.6, "Ge 4s": 0.047, "Ge 4p": 0.41}}, "structure": {"cell": {"a": 4.287, "c": 10.122}, "sites": [["Sr", "2g", 0, 0.5, 0.2492], ["Ni", "1a", 0, 0, 0], ["Ir", "1b", 0.5, 0.5, 0], ["Ir", "2g", 0, 0.5, 0.6273], ["Ge", "1c", 0.5, 0.5, 0.5], ["Ge", "1d", 0, 0, 0.5], ["Ge", "2g", 0, 0.5, 0.8776]], "relaxed_in": "r²SCAN", "starting_structure": "a calculated one from the Alexandria database"}, "ground_state": {"method": "r²SCAN", "program": "our DFT code", "energy_above_hull_meV_per_atom": 86, "magnetic_order": "ferromagnetic", "kind_of_order_is_decided_in_this_method": false}, "notes_on_the_results": {"notes": ["Within 1.5 eV of the Fermi level the density of states, per eV and atom and averaged over about 0.1 eV, is highest (0.93) at the lower end of that range. Within 1.5 eV of the Fermi level it is lowest (0.30) at the upper end of that range.", "The remaining notes are on the crystal's structure and ground state.", "The magnetic order is undecided, since the lowest states are too close to rank with confidence. DFT often gives a metal weak moments that the real one lacks, so this one's may not be real."]}, "run_times": {"this_property": ["Our DFT code, r²SCAN single point with density of states, 2 runs (10 atoms, 256 k-points, 1,575-point k-mesh for the density of states, spin-polarised): 83 to 91 s each on 16 vCPUs (AMD EPYC).", "Of these, the runs added for the analysis of the shells (methods run: r²SCAN) used 22 vCPU-minutes.", "Of these, the runs added for the analysis of the Fermi level (methods run: r²SCAN) used 24 vCPU-minutes.", "A calculation may also rest on runs that weren't added for it."]}}